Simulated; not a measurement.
{"formula": "TiPd3Sn", "space_group": "Cmcm", "property": "Bader charges", "method": {"name": "r²SCAN, with Bader's analysis of the density", "program": "our DFT code", "known_error": "In our tests on over 100 crystals, our DFT code's and VASP's mean charges of an element differed by 0.01 e in the median, and by about 0.3 e at most, in perchlorates, where our DFT code's match a calculation with all the electrons."}, "notes": ["Sites are numbered by element in the order of the structure's list, and are given only where an element's atoms differ by 0.05 e or more.", "A Bader charge is not an oxidation state: in a salt it's usually smaller, and in an alloy it also counts how the atoms share the space.", "Our own script averages the atoms' charges, and gives any maximum of the density on a bond between two like atoms of a non-metal or metalloid to those atoms.", "Electrons between the atoms, as in an electride, count as an atom's unless the density has a maximum there.", "The values leave out spin–orbit coupling."], "structure": {"cell": {"a": 4.696, "b": 14.549, "c": 4.706}, "sites": [["Ti", "4c", 0, 0.1401, 0.25], ["Pd", "4c", 0, 0.5556, 0.25], ["Pd", "4c", 0, 0.7503, 0.25], ["Pd", "4c", 0, 0.9483, 0.25], ["Sn", "4c", 0, 0.3549, 0.25]], "relaxed_in": "r²SCAN", "starting_structure": "a calculated one from the Alexandria database"}, "values": {"mean_charges_e": {"Ti": 1.51, "Pd": -0.69, "Sn": 0.55}, "charges_of_unlike_sites_e": {"Pd1": -0.58, "Pd2": -0.82, "Pd3": -0.66}, "mean_basin_volumes_Å3": {"Ti": 10.1, "Pd": 17.8, "Sn": 16.7}}, "ground_state": {"method": "r²SCAN", "program": "our DFT code", "energy_above_hull_meV_per_atom": 0, "magnetic_order": "none"}, "run_times": {"this_property": ["Our DFT code, r²SCAN single point with Bader charges (10 atoms, 576 k-points): 44 s on 4 vCPUs (AMD EPYC)."]}}